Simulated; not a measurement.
{"step": "CCHCHCHCHCC* → CCHCHCCHCC* + H*", "face": "Ru(10-15)", "about": "Part of a network of reactions for the thermal atomic layer deposition of Ru on itself. The slab was cut from the crystal at rev-vdW-DF2's lattice (a = 2.711, c = 4.276 Å), and is 7.2 Å thick, with its lowest 50% of atoms held. It has narrow (0001) terraces, between steps of both close-packed sorts. In rev-vdW-DF2's tests of this slab with Cl, CO and an adatom, a finer k-mesh than the energies' moved an energy of adsorption by up to 0.01 eV (0.6%), a wider cell (where the site was the same) by 0.01 eV (0.6%), and more held layers by 0.13 eV (7.0%), where the percentages are of those energies' mean size.", "method": "Plane-wave PAW DFT in our DFT code. rev-vdW-DF2 made the structures and vibrations, from starts that learned potentials proposed, and r²SCAN+rVV10, optB88-vdW and RPBE are single points on those structures. optB88-vdW is close kin to rev-vdW-DF2, so their agreement shows little, and RPBE has no dispersion, so it binds large fragments too weakly. A star marks what is adsorbed. Each fragment is alone in its cell on a clean face, where a film that grows is crowded and rough. Energies are electronic, with no zero-point energy unless they say so. The slab is Ru80, with its lowest 40 atoms held, in a cell of 1.35 nm² by 25 Å, with a dipole correction. Its k-mesh is 2×2 shifted for structures and 3×3 for energies, which are extrapolated from a Gaussian smearing of 0.2 eV. Each energy had a search for lower electronic states. rev-vdW-DF2's also tested for a magnet, and the other methods have spin only where it found one. Wavenumbers are with the slab held still, so by the reduced mass the stretch of a bond to one of its atoms is too low, by up to about half where that atom is much the lighter. Reactants and products are each at their lowest found, and apart, from runs that aren't among those timed here. Atoms count as bonded within 1.22 times the sum of their covalent radii plus 0.1 Å, and hollows of different stacking aren't told apart.", "search": "The learned potential PET-MAD began 18 scans and 40 guesses with the bonds half made, and refined the lowest, which it also tried at 24 other places. Another learned potential climbed from 32 copies of the lowest tops. A second search began from a low pose of CCHCHCHCHCC* that DFT had relaxed. DFT tried 5 of the lowest paths, and a lower one may exist. Moves between sites and conformers are taken to be faster than the step. One calculator jumped between all these structures, which is the likely cause of any warning on its trajectory's energy.", "known_errors": ["Against 15 barriers of small molecules on Ru, Rh, Ir and NiAl, derived from measurements (three are those of functionals that match molecular beams, one of them RPBE), the mean absolute error was 0.41 eV (46% of the mean size) in rev-vdW-DF2, 0.50 (55%) in r²SCAN+rVV10, 0.35 (39%) in optB88-vdW and 0.16 (18%) in RPBE. On average rev-vdW-DF2 put the 7 from the gas 0.56 eV (77%) too low, the 5 splittings on the surface 0.29 eV (31%) too low and the 3 recombinations 0.28 eV (22%) too high. In rev-vdW-DF2, 29 differences between them of over 0.2 eV (0.87 on average) were 58% off, and 86% had the right sign. So rev-vdW-DF2 missed our pass mark (0.2 eV and 25%, with differences under 50% off and 85% right in sign). RPBE met it. Trends between faces are barely tested. No measured case had a halogen, a precursor or a large ligand, or was on Mo or a silicide.", "A random 162 steps were searched again on PET-MAD alone, about three times as hard and from another seed. In rev-vdW-DF2 its top was over 0.1 eV lower (about 14% of a typical barrier) in 24, and that much higher in 11. Only 10 of the lower ones were converged saddles that lead to the products, and those were at most 0.5 eV lower.", "As a test of the program alone, VASP made r²SCAN+rVV10 single points on the same structures for 1099 steps of smaller fragments without spin. Its barriers differed from our DFT code's by a mean 0.004 eV (0.6% of their mean size), and by at most 0.03."], "outcome": "The top is a saddle that was converged on DFT's forces, with a negative curvature along its mode. DFT relaxations from its two sides gave the structures before and after it. Those could stop at 0.05 eV/Å, so either may be a shelf and no true minimum.", "top_above_the_reactants_eV": {"rev-vdW-DF2": 0.55, "r²SCAN+rVV10": 0.51, "optB88-vdW": 0.7, "RPBE": 0.95, "range": "0.44 eV, 65% of their mean size (0.19 eV without RPBE)"}, "reaction_energy_eV": {"rev-vdW-DF2": -0.38, "r²SCAN+rVV10": -0.49, "optB88-vdW": -0.29, "RPBE": -0.05, "range": "0.44 eV, 145% of their mean size (0.20 eV without RPBE)", "signs": "agree"}, "rates": {"about": "By transition-state theory, at kT/h over the highest in free energy of the top and the two sides, with no tunnelling, diffusion or count of equivalent paths. Where two fragments meet, a constant is per site, and is to be multiplied by both coverages. The adsorbate's atoms vibrate harmonically on a rigid slab, with imaginary modes and those under 50 cm⁻¹ raised to that, which understates the entropy of what is loosely bound.", "°C": [200, 300, 400], "forward": {"rev-vdW-DF2_zero_point_change_to_the_top_eV": -0.2, "rev-vdW-DF2_prefactor_over_the_top_at_300_°C_per_s": "1.3e+13", "log10_rate_constant_per_s": {"rev-vdW-DF2": [9.3, 10.0, 10.6], "r²SCAN+rVV10": [9.7, 10.4, 10.9], "optB88-vdW": [7.7, 8.8, 9.5], "RPBE": [5.1, 6.6, 7.7], "range": [4.6, 3.8, 3.2], "range_without_RPBE": [2.0, 1.6, 1.4]}}, "backward": {"rev-vdW-DF2_zero_point_change_to_the_top_eV": -0.04, "rev-vdW-DF2_prefactor_over_the_top_at_300_°C_per_s": "7.8e+12", "log10_rate_constant_per_s": {"rev-vdW-DF2": [3.2, 5.0, 6.2], "r²SCAN+rVV10": [2.6, 4.4, 5.7], "optB88-vdW": [2.7, 4.5, 5.8], "RPBE": [2.6, 4.5, 5.8], "range": [0.6, 0.6, 0.5], "range_without_RPBE": [0.6, 0.6, 0.5]}}}, "in_rev-vdW-DF2": {"apart": {"CCHCHCHCHCC*": "C to 3 Ru (×2); C to 2 Ru; C to 1 Ru (×4)", "CCHCHCCHCC*": "C to 3 Ru (×2); C to 2 Ru (×2); C to 1 Ru (×3)", "H*": "H to 2 Ru"}, "along_the_path": {"before": {"eV_against_the_top_on_the_structures_mesh": -0.47, "parting_C5–H6_Å": 1.1, "bonded": "C to 4 Ru; C to 2 Ru; C to 1 Ru (×4); C to 3 Ru"}, "top": {"eV_against_the_top_on_the_structures_mesh": 0.0, "parting_C5–H6_Å": 1.56, "bonded": "C to 4 Ru; C to 2 Ru (×2); C to 1 Ru (×3); H to 2 Ru; C to 3 Ru"}, "after": {"eV_against_the_top_on_the_structures_mesh": -0.67, "parting_C5–H6_Å": 3.32, "bonded": "C to 4 Ru; C to 2 Ru (×2); C to 1 Ru (×3); H to 3 Ru; C to 3 Ru"}}, "at_the_top": {"bonds_to_the_slab_Å": {"C1–Ru(s)": [2.01, 2.07, 2.43, 2.48], "C2–Ru(s)": [2.08, 2.18], "C3–Ru(s)": [2.24], "C5–Ru(s)": [2.11, 2.25], "H6–Ru(s)": [1.76, 1.95], "C7–Ru(s)": [2.3], "C9–Ru(s)": [2.35], "C11–Ru(s)": [1.96, 2.03, 2.11]}, "own_bonds_Å": {"C1–C2": 1.38, "C2–C3": 1.42, "C3–C5": 1.46, "C5–C7": 1.44, "C7–C9": 1.44, "C9–C11": 1.45}, "bader_charge_e": -1.57, "bader_charges_e": {"C1": -0.41, "C2": -0.32, "C3": -0.07, "C5": -0.24, "C7": -0.09, "C9": -0.1, "C11": -0.47}, "work_function_eV": {"clean": 4.87, "with_it": 4.5}, "d_band_centre_of_the_bonded_atoms_when_clean_eV": -1.45, "largest_move_of_a_slab_atom_Å": 0.29, "wavenumbers_cm-1": "660i 173 240 274 314 345 355 363 385 424 441 471 532 556 594 621 700 751 789 832 989 989 1068 1096 1143 1272 1295 1357 1386 1433 3007 3012 3042", "structure_Å": "C1 0.00 0.00 0.24; C2 -0.45 1.27 0.53; C3 -0.06 2.38 1.34; H4 0.23 2.24 2.39; C5 -0.37 3.72 0.86; H6 -1.77 3.49 0.22; C7 -0.14 4.91 1.63; H8 0.31 4.87 2.62; C9 -0.81 6.10 1.17; H10 -1.05 6.91 1.87; C11 -1.65 5.89 0.01; Ru(s) -0.85 1.56 -1.49; Ru(s) -0.52 -1.12 -1.43; Ru(s) 1.55 1.84 -0.13; Ru(s) 1.77 -0.90 -0.11; Ru(s) -1.08 4.25 -1.20; Ru(s) 1.33 4.52 -0.10; Ru(s) -3.27 2.66 -0.70; Ru(s) 0.86 7.19 -0.09; Ru(s) -1.39 7.05 -1.55; Ru(s) -3.52 5.42 -0.62"}}, "run_times": ["a search for a fragment's poses with the learned potential PET-MAD (91 atoms): 804 s on 16 vCPUs (Intel Xeon).", "a search for a step's saddles with the learned potential PET-MAD, 2 runs (91 atoms): 536 to 543 s each on 16 vCPUs (AMD EPYC, Intel Xeon).", "rev-vdW-DF2 search for a saddle and its ends in our DFT code, with the learned potential PET-MAD choosing the steps, 3 runs (91 atoms): 758 to 1,637 s each on 16 vCPUs (AMD EPYC, Intel Xeon).", "rev-vdW-DF2 relaxation of a slab in our DFT code (80 atoms): 45 s on 16 vCPUs (AMD EPYC).", "rev-vdW-DF2 single point on a slab in our DFT code, with a search for lower electronic states, 3 runs (80 to 91 atoms): 31 to 898 s each on 16 vCPUs (AMD EPYC, Intel Xeon).", "r²SCAN+rVV10 single point on a slab in our DFT code, with a search for lower electronic states, 2 runs (80 to 91 atoms): 170 to 265 s each on 16 vCPUs (AMD EPYC, Intel Xeon).", "optB88-vdW single point on a slab in our DFT code, with a search for lower electronic states, 2 runs (80 to 91 atoms): 45 to 67 s each on 16 vCPUs (AMD EPYC).", "RPBE single point on a slab in our DFT code, with a search for lower electronic states, 2 runs (80 to 91 atoms): 39 to 105 s each on 16 vCPUs (AMD EPYC, Intel Xeon).", "searches for saddles and their ends with a learned potential, and not DFT (91 atoms): 33 s on one shared H100.", "rev-vdW-DF2 force constants of an adsorbate by finite differences in our DFT code, 2 runs (91 atoms): 660 to 792 s each on 16 vCPUs (AMD EPYC)."]}